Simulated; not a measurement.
{"formula": "La2Co9Al", "space_group": "Cmmm", "property": "electric field gradients and quadrupole couplings", "method": {"name": "r²SCAN", "program": "dft", "known_error": "In our tests on 74 crystals, none a known magnet or with a U, 83 quadrupole couplings lay typically 10% from the measured ones, but small ones can be far off, and in four salts with nearly degenerate d orbitals Fe's Mössbauer splittings were mostly 1.6 to 3 times too large."}, "notes": ["The gradients are for atoms at rest. Vzz is the tensor's principal value of largest size. A coupling is the size of eQVzz/h, for the isotope's tabulated quadrupole moment Q (Stone, IAEA, INDC(NDS)-0833, 2021). A site's number counts its element's sites in the structure's order.", "The gradients are those of the magnetic state, whose order, uneven filling of the orbitals or slight distortion can give a site a gradient or an asymmetry that the structure's symmetry forbids. Where it makes a site's atoms differ, the largest is given. An NQR line leaves out the hyperfine field of that order, which would split it.", "The remaining notes are on the crystal's structure and ground state.", "r²SCAN puts the magnetic metals Cr, Fe and Co too low in energy beside many of their compounds, so one that has been made can seem unstable, most of all where that element is among its competing phases.", "r²SCAN can give a metal moments that are too large, or that the real one lacks, and can choose the wrong order."], "caution": "Some of these results are doubtful; see the notes after them.", "values": {"sites": {"La": {"Vzz_1e21_V_per_m2": 10.3, "asymmetry": 0.83, "isotope": "139La", "quadrupole_coupling_size_MHz": 51.3, "highest_NQR_line_MHz": 10.2}, "Co1": {"Vzz_1e21_V_per_m2": 4.98, "asymmetry": 0.02, "isotope": "59Co", "quadrupole_coupling_size_MHz": 50.6, "highest_NQR_line_MHz": 10.8}, "Co2": {"Vzz_1e21_V_per_m2": 3.81, "asymmetry": 0.62, "isotope": "59Co", "quadrupole_coupling_size_MHz": 38.7, "highest_NQR_line_MHz": 7.95}, "Co3": {"Vzz_1e21_V_per_m2": 4.45, "asymmetry": 0.56, "isotope": "59Co", "quadrupole_coupling_size_MHz": 45.2, "highest_NQR_line_MHz": 9.38}, "Co4": {"Vzz_1e21_V_per_m2": -4.09, "asymmetry": 0.32, "isotope": "59Co", "quadrupole_coupling_size_MHz": 41.5, "highest_NQR_line_MHz": 8.81}, "Al": {"Vzz_1e21_V_per_m2": -2.21, "asymmetry": 0.27, "Vzz_axis": "along b", "isotope": "27Al", "quadrupole_coupling_size_MHz": 7.84, "highest_NQR_line_MHz": 2.32}}}, "structure": {"cell": {"a": 4.984, "b": 9.17, "c": 7.923}, "sites": [["La", "4k", 0, 0, 0.2354], ["Co", "2b", 0.5, 0, 0], ["Co", "4e", 0.25, 0.25, 0], ["Co", "4f", 0.25, 0.25, 0.5], ["Co", "8n", 0, 0.3058, 0.2482], ["Al", "2c", 0.5, 0, 0.5]], "relaxed_in": "r²SCAN", "starting_structure": "a guess, made by putting other elements into another crystal's structure, and relaxing or resizing it with learned potentials"}, "ground_state": {"method": "r²SCAN", "program": "dft", "energy_above_hull_meV_per_atom": 84, "magnetic_order": "ferromagnetic"}, "notes_on_the_results": {"notes": ["By Löwdin's projections, Al's p orbital along the axis of Vzz holds 0.98 electrons, and the two across it 0.81 each on average. These counts move charge from anions to cations, so they compare only between sites with like neighbours, and to about 0.03 electron. In our tests an imbalance of under 0.2 electron followed the gradient poorly.", "At La, Co1, Co2, Co3 and Co4, a coarser mesh of k-points may change the gradient by up to a quarter, or by 0.04 × 10²¹ V/m² where it is small.", "Where the asymmetry is near 1, Vzz's sign and axis say little."]}, "run_times": {"this_property": ["r²SCAN single point with electric field gradients, 2 runs (12 atoms, spin-polarised): 90 s (480 k-points) and 3.1 min (1,024 k-points) on 16 vCPUs (Intel Xeon).", "r²SCAN single point (12 atoms, 480 k-points, spin-polarised): 99 s on 16 vCPUs (Intel Xeon).", "Together these used 99 vCPU-minutes."]}}